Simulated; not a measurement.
{"formula": "Sr8AgBi5", "space_group": "I-4", "property": "relaxed structure and formation energy", "method": {"name": "r²SCAN+rVV10", "program": "our DFT code"}, "notes": ["A learned potential took the relaxation's first steps, and DFT finished it. No distortion of lower symmetry was looked for, except any that an order of spins or orbitals brings, so the crystal may be unstable against one.", "The values with spin–orbit coupling rest on a further run, with no atom moved. All the others leave it out. In our tests on six compounds, our DFT code and VASP differed by 0.01 eV per atom on average in the coupling's effect on the formation energy.", "The hull is built from a list of measured and predicted phases of these elements, in the same method. Most of those were relaxed by a learned potential and then loosely by DFT, which in a few left the potential's cell as it was.", "In our tests the cohesive energies of 22 transition metals missed by 0.4 eV per atom on average, and a compound carries its elements' errors in proportion.", "Without spin–orbit coupling, which lowers free atoms of Tl, Pb, Bi and Po, the cohesive energy is too high.", "A label such as Sr1 counts that element's sites, in the structure's order.", "The formation energy is relative to fcc Sr (ferromagnetic in r²SCAN+rVV10, unlike the real metal; the moments lower that metal by about 8 meV per Sr atom), fcc Ag and rhombohedral Bi.", "Our list of phases has no other structure of this formula, so none was compared.", "With spin–orbit coupling a gap in r²SCAN+rVV10 is usually too narrow, so it needn't be nearer the real one than the gap without."], "caution": "Some of these results are doubtful; see the notes after them.", "values": {"formation_energy_eV_per_atom": -1.009, "energy_above_hull_meV_per_atom": 19, "cohesive_energy_eV_per_atom": 3.26, "band_gap_eV": 0.93, "gap_is_direct": false, "least_direct_gap_eV": 1.09, "density_g_per_cm3": 6.0, "volume_Å3_per_atom": 36.64, "magnetic_order": "none", "formation_energy_with_spin_orbit_eV_per_atom": -0.992, "band_gap_with_spin_orbit_eV": 0.64, "least_direct_gap_with_spin_orbit_eV": 0.76, "dimensions_of_bonding": 3, "is_polar": false, "nearest_neighbours_Å": {"Sr–Bi": 3.33, "Sr–Ag": 3.44}, "neighbours": {"Sr1": "5 Bi at 3.36 to 3.63 Å, 1 Ag at 3.44 Å and 3 Sr (1 at 3.74, 1 at 3.81 and 1 at 3.96 Å)", "Sr2": "5 Bi at 3.33 to 3.67 Å, 1 Ag at 3.75 Å and 3 Sr (1 at 3.81, 1 at 3.96 and 1 at 3.99 Å)", "Ag": "8 Sr (4 at 3.44 and 4 at 3.75 Å)", "Bi1": "8 Sr (4 at 3.35 and 4 at 3.55 Å)", "Bi2": "8 Sr at 3.33 to 3.67 Å"}, "lowest_mixture_of_other_formulas": [{"formula": "Sr3Bi2", "space_group": "R-3", "share_of_atoms": 0.571, "formation_energy_eV_per_atom": -1.116, "structure_is_by_analogy": true}, {"formula": "Sr5Bi3", "space_group": "P6_3/mcm", "share_of_atoms": 0.343, "formation_energy_eV_per_atom": -1.096, "structure_is_from": "the Materials Project"}, {"formula": "SrAg5", "space_group": "P6/mmm", "share_of_atoms": 0.086, "formation_energy_eV_per_atom": -0.161, "structure_is_from": "the Materials Project"}], "energy_above_that_mixture_meV_per_atom": 19}, "structure": {"cell": {"a": 10.087, "c": 10.084}, "sites": [["Sr", "8g", 0.0722, 0.3292, 0.9505], ["Sr", "8g", 0.0755, 0.183, 0.3145], ["Ag", "2a", 0, 0, 0], ["Bi", "2c", 0, 0.5, 0.25], ["Bi", "8g", 0.1315, 0.2507, 0.6324]], "relaxed_in": "r²SCAN+rVV10", "before_relaxation": {"source": "a calculated one from the Alexandria database", "space_group": "I-4", "cell": {"a": 10.215, "c": 10.203}, "sites": [["Sr", "8g", 0.0714, 0.3285, 0.9498], ["Sr", "8g", 0.0747, 0.1838, 0.3153], ["Ag", "2a", 0, 0, 0], ["Bi", "2c", 0, 0.5, 0.25], ["Bi", "8g", 0.1321, 0.2507, 0.6326]]}}, "notes_on_the_results": {"notes": ["The relaxed crystal is itself among the listed phases, one from Alexandria.", "No moments survive from a start with parallel spins.", "The band gap is indirect, from a point near k = (0.11, 0, 0) to a point near k = (0.54, 0, 0.33). The least direct gap lies at a point near k = (0.44, 0, 0.11). Here k is in the reciprocal axes of the conventional cell.", "At its size, the gap in r²SCAN+rVV10 is typically 20 to 40% too narrow, by our tests, and can be under half the real one."], "on_the_method": {"known_error": "On compounds with a large volume per atom in our tests, it missed measured formation enthalpies by 0.06 eV per atom and volumes by 1.7% on average. Its competing phases and elements may have used any of our builds. Put on one zero, their energies agreed within 0.13 meV per atom in nine of ten, but about one magnetic run in fifty ended in another state."}}, "run_times": {"relaxation_and_ground_state": ["The learned potential PET-MAD, first guess at the structure, which DFT may not use (14 atoms): 10 s on 4 vCPUs (Intel Xeon).", "Our DFT code, r²SCAN+rVV10 single point, 2 runs (14 atoms, 3×3×3 k-mesh): 8 s and 31 s (spin-polarised) on 4 vCPUs (AMD EPYC).", "Our DFT code, r²SCAN+rVV10 single point (14 atoms, 128 k-points): 14 s on 16 vCPUs (Intel Xeon).", "Our DFT code, r²SCAN+rVV10 relaxation, 2 runs (14 atoms): 8 s (72 k-points, 2 steps) and 18 s (32 k-points, 5 steps) on 16 vCPUs (Intel Xeon).", "Our DFT code, r²SCAN+rVV10 single point with band energies, 3 runs (14 atoms, 45 k-points): from 11 s (bands at 19 k-points) to 21 s (bands at 32 k-points) on 16 vCPUs (Intel Xeon), summing to 52 s.", "Our DFT code, r²SCAN+rVV10+SOC single point with band energies, 2 runs (14 atoms, 3×3×3 k-mesh): 26 s (bands at 12 k-points) and 26 s (with a search for the band edges over many further k-points) on 16 vCPUs (Intel Xeon).", "Together these used 42 vCPU-minutes."]}}